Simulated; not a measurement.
{"series": "on α-cristobalite SiO₂(101) with 4.9 single silanols per nm²: first a precursor of Si binds at O–H and loses Cl as HCl; and in this step H₂O replaces the grafted group's Cl with OH, releasing HCl, helped by one pyridine from the gas, which leaves bound to the hydrogen halide", "what_changes": "the rest of the precursor", "about": "These values are gathered from the members' own records, and the series may have further members that aren't given here. A pair of members is compared in the methods that have both. The methods disagree on it if two put it in opposite orders, each by more than any stated margin, and it's otherwise too close to tell if one is within that margin. Signs are counted likewise. A percentage is null where the mean size is within the margin. Agreement between methods doesn't show that they're right.", "quantities": [{"quantity": "the adsorption energy, in eV", "methods_and_checks": ["Plane-wave PAW DFT on slabs in VASP 6.6.1, with no zero-point terms. A learned potential proposed the structures, r²SCAN+rVV10 converged them, and any other method is a single point on those. This sort of step missed our check against measurements. Against 4 measured apparent activation energies, of silanes with silica's OH and of water with Al–CH₃, with zero-point terms added, r²SCAN+rVV10 was off by 0.27 eV on average (31% of their mean size), and too low in 2. On the same structures the error was 0.26 eV (30%) in HSE06-D3(BJ), 0.28 eV (33%) in rev-vdW-DF2, 0.48 eV (56%) in RPBE. Of 5 differences over 0.3 eV between those cases, r²SCAN+rVV10 had the right sign in 3, and was off by 0.45 eV (55%) on average. One reference was measured in supercritical CO₂, and one is our slope through two measured rates. No barrier of a metal precursor, or on a nitride, was checked. As a rough test of energies, one molecule's ligand exchanges in r²SCAN+rVV10 released this share of a whole cycle's measured heat, which includes the film's condensation: 72% for Al₂O₃. These checks, and any counts of repeated searches, are from calculations in our DFT code, another code. On our DFT code's structures for 81 cases, VASP's barriers and energies differed from that code's by a mean 0.016 eV in r²SCAN+rVV10 (1.4% of their mean size), by 0.009 eV or less in HSE06-D3(BJ) and RPBE (under 1%), and by 0.031 eV in rev-vdW-DF2 (3%). In the 38 quickest of 64 cases that were repeated whole, r²SCAN+rVV10's values differed by a median 0.013 eV (1%). But three of those searches ended with another path or site, and had values up to fourfold, or 1.5 eV, apart. RPBE has no dispersion term, so can put a state that dispersion binds, as it does a large adsorbed molecule, far too high. The methods' agreement is therefore also counted without it. A value “on a cluster” is a hybrid's on the slab, corrected to the named method on a cluster that is cut from it, and so isn't independent of that hybrid's."], "members": [{"member": "SiCl₄", "note": "Its own record lists a doubt. Its path starts with one bond already parted, for which no saddle was located.", "r²SCAN+rVV10": -1.73, "HSE06-D3(BJ)": -1.76, "rev-vdW-DF2": -1.68, "RPBE": -0.66, "ωB97M-V on a cluster": -1.74}, {"member": "SiMeCl₃", "note": "Its own record lists a doubt.", "r²SCAN+rVV10": -1.48, "HSE06-D3(BJ)": -1.45, "rev-vdW-DF2": -1.4, "RPBE": -0.34, "ωB97M-V on a cluster": -1.39}], "agreement": {"margin": 0.03, "all methods but RPBE and ωB97M-V on a cluster": {"on_each_member's_sign": {"agree": 2, "disagree": 0}, "on_each_pair's_order": {"agree": 1, "disagree": 0}}, "all methods": {"on_each_member's_sign": {"agree": 2, "disagree": 0}, "on_each_pair's_order": {"agree": 1, "disagree": 0}}, "HSE06-D3(BJ) against r²SCAN+rVV10": {"on_each_member's_sign": {"agree": 2, "disagree": 0}, "on_each_pair's_order": {"agree": 1, "disagree": 0}, "mean_difference": 0.0, "mean_absolute_difference_as_percent_of_the_mean_size": 1.9, "mean_absolute_difference_in_changes_between_members_as_percent_of_their_mean_size": 24.0}, "rev-vdW-DF2 against r²SCAN+rVV10": {"on_each_member's_sign": {"agree": 2, "disagree": 0}, "on_each_pair's_order": {"agree": 1, "disagree": 0}, "mean_difference": 0.065, "mean_absolute_difference_as_percent_of_the_mean_size": 4.0, "mean_absolute_difference_in_changes_between_members_as_percent_of_their_mean_size": 12.0}, "RPBE against r²SCAN+rVV10": {"on_each_member's_sign": {"agree": 2, "disagree": 0}, "on_each_pair's_order": {"agree": 1, "disagree": 0}, "mean_difference": 1.1, "mean_absolute_difference_as_percent_of_the_mean_size": 68.8, "mean_absolute_difference_in_changes_between_members_as_percent_of_their_mean_size": 28.0}, "ωB97M-V on a cluster against r²SCAN+rVV10": {"on_each_member's_sign": {"agree": 2, "disagree": 0}, "on_each_pair's_order": {"agree": 1, "disagree": 0}, "mean_difference": 0.04, "mean_absolute_difference_as_percent_of_the_mean_size": 3.1, "mean_absolute_difference_in_changes_between_members_as_percent_of_their_mean_size": 40.0}}}, {"quantity": "the reaction energy, in eV", "methods_and_checks": ["Plane-wave PAW DFT on slabs in VASP 6.6.1, with no zero-point terms. A learned potential proposed the structures, r²SCAN+rVV10 converged them, and any other method is a single point on those. This sort of step missed our check against measurements. Against 4 measured apparent activation energies, of silanes with silica's OH and of water with Al–CH₃, with zero-point terms added, r²SCAN+rVV10 was off by 0.27 eV on average (31% of their mean size), and too low in 2. On the same structures the error was 0.26 eV (30%) in HSE06-D3(BJ), 0.28 eV (33%) in rev-vdW-DF2, 0.48 eV (56%) in RPBE. Of 5 differences over 0.3 eV between those cases, r²SCAN+rVV10 had the right sign in 3, and was off by 0.45 eV (55%) on average. One reference was measured in supercritical CO₂, and one is our slope through two measured rates. No barrier of a metal precursor, or on a nitride, was checked. As a rough test of energies, one molecule's ligand exchanges in r²SCAN+rVV10 released this share of a whole cycle's measured heat, which includes the film's condensation: 72% for Al₂O₃. These checks, and any counts of repeated searches, are from calculations in our DFT code, another code. On our DFT code's structures for 81 cases, VASP's barriers and energies differed from that code's by a mean 0.016 eV in r²SCAN+rVV10 (1.4% of their mean size), by 0.009 eV or less in HSE06-D3(BJ) and RPBE (under 1%), and by 0.031 eV in rev-vdW-DF2 (3%). In the 38 quickest of 64 cases that were repeated whole, r²SCAN+rVV10's values differed by a median 0.013 eV (1%). But three of those searches ended with another path or site, and had values up to fourfold, or 1.5 eV, apart. RPBE has no dispersion term, so can put a state that dispersion binds, as it does a large adsorbed molecule, far too high. The methods' agreement is therefore also counted without it. A value “on a cluster” is a hybrid's on the slab, corrected to the named method on a cluster that is cut from it, and so isn't independent of that hybrid's."], "members": [{"member": "SiCl₄", "note": "Its own record lists a doubt.", "r²SCAN+rVV10": -1.03, "HSE06-D3(BJ)": -0.9, "rev-vdW-DF2": -0.92, "RPBE": -0.7}, {"member": "SiMeCl₃", "note": "Its own record lists a doubt.", "r²SCAN+rVV10": -0.9, "HSE06-D3(BJ)": -0.75, "rev-vdW-DF2": -0.81, "RPBE": -0.57}], "agreement": {"margin": 0.03, "all methods but RPBE": {"on_each_member's_sign": {"agree": 2, "disagree": 0}, "on_each_pair's_order": {"agree": 1, "disagree": 0}}, "all methods": {"on_each_member's_sign": {"agree": 2, "disagree": 0}, "on_each_pair's_order": {"agree": 1, "disagree": 0}}, "HSE06-D3(BJ) against r²SCAN+rVV10": {"on_each_member's_sign": {"agree": 2, "disagree": 0}, "on_each_pair's_order": {"agree": 1, "disagree": 0}, "mean_difference": 0.14, "mean_absolute_difference_as_percent_of_the_mean_size": 14.5, "mean_absolute_difference_in_changes_between_members_as_percent_of_their_mean_size": 15.4}, "rev-vdW-DF2 against r²SCAN+rVV10": {"on_each_member's_sign": {"agree": 2, "disagree": 0}, "on_each_pair's_order": {"agree": 1, "disagree": 0}, "mean_difference": 0.1, "mean_absolute_difference_as_percent_of_the_mean_size": 10.4, "mean_absolute_difference_in_changes_between_members_as_percent_of_their_mean_size": 15.4}, "RPBE against r²SCAN+rVV10": {"on_each_member's_sign": {"agree": 2, "disagree": 0}, "on_each_pair's_order": {"agree": 1, "disagree": 0}, "mean_difference": 0.33, "mean_absolute_difference_as_percent_of_the_mean_size": 34.2, "mean_absolute_difference_in_changes_between_members_as_percent_of_their_mean_size": 0.0}}}]}